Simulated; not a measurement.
{"formula": "BaRh2Si9", "space_group": "C2/c", "property": "doping limits", "method": {"name": "r²SCAN supercells of the charged native defects, at one k-point, corrected for their size, and set against HSE06's band edges", "program": "VASP 6.6.1, with our DFT code for the band edges and the permittivity, and pydefect 0.10.1 for the correction", "known_error": "Where two crystals' limits differed by 0.75 eV or more, the one with the lower value had reached the higher measured carrier density in 26 of 26 p-type pairs, mostly against three oxides, and 36 of 47 n-type ones, and in wide gaps the limits can be too hopeful by 0.7 eV or more."}, "notes": ["A limit is the Fermi level at which the first of these native defects costs nothing, and says nothing of whether a dopant dissolves or is shallow.", "The remaining notes are on the crystal's structure and ground state.", "In an intermetallic compound, boride, carbide or silicide of a transition metal, the gap in r²SCAN can be too wide as well as too narrow."], "structure": {"cell": {"a": 6.235, "b": 21.366, "c": 6.249, "beta": 90.36}, "sites": [["Ba", "4e", 0, 0.1869, 0.25], ["Rh", "4e", 0, 0.569, 0.25], ["Rh", "4e", 0, 0.9318, 0.25], ["Si", "4e", 0, 0.7504, 0.25], ["Si", "8f", 0.0006, 0.3402, 0.5248], ["Si", "8f", 0.1264, 0.0435, 0.1113], ["Si", "8f", 0.128, 0.4555, 0.3889], ["Si", "8f", 0.2267, 0.159, 0.7528]], "relaxed_in": "r²SCAN", "starting_structure": "a calculated one from the Materials Project"}, "values": {"host_band_gap_eV": 0.34, "p_type_limit_above_valence_band_eV": -0.46, "n_type_limit_below_conduction_band_eV": -0.7, "growth_for_these_limits": "the only one that competing phases leave"}, "ground_state": {"method": "r²SCAN", "program": "our DFT code", "energy_above_hull_meV_per_atom": 11, "magnetic_order": "none"}, "notes_on_the_results": {"notes": ["The limits are from vacancies of Ba, Rh and Si; interstitial Ba, Rh and Si; the antisites Ba on Rh, Ba on Si, Rh on Ba, Rh on Si, Si on Ba and Si on Rh. Of the sites of Si, only three were calculated. Net charges are in brackets, with any spin. The elements' usual charges are no guide here, so each is taken with its electrons paired at growing charges of both signs, up to one that is too great for it, and beyond 4 only as far as its ions' full charges lead. One that involves only Ba keeps its usual charge, though. Unpaired electrons are tried where one of those states has a level for them. A listed state needn't be the defect's stable one anywhere in the gap, and at a high charge may include carriers that the host traps beside it. A defect that rebuilds its bonds in a way that wasn't calculated may cost less, which would make a limit too hopeful. The supercell has 96 atoms, and its images lie 12.5 Å apart. There, at one mean-value k-point, away from Γ, VASP relaxed 159 defect structures with PBEsol, and then, with r²SCAN, each defect's best at each charge that it held. A relaxation stops, often at its first step in the second functional, once it is predicted to gain under 4 meV more in the first or 8 meV in the second, and that gain is counted. One that runs out of steps may have up to 50 meV left. The size correction (after Kumagai and Oba) uses a static permittivity of 30 to 45 by axis, from our DFT code's perturbation theory with r²SCAN. That functional gives this crystal a direct gap of only 0.30 eV, so the permittivity is a rough one, from a coarse k-mesh that avoids the points of high symmetry.", "Aligned by the mean electrostatic potential, HSE06's valence-band top lies 0.20 eV below r²SCAN's, and its conduction-band bottom level with r²SCAN's, whose gap is 0.14 eV with the supercell's settings. The chemical potentials are bounded by the crystal's competing phases, calculated in our DFT code with r²SCAN at 0 K. Any lower form of its own formula is ignored. These energies put the crystal 11 meV per atom above its competing phases of other formulas, which is within the functional's error, so it is taken as level with them, which narrows the chemical potentials' range or fixes them.", "p-type limit: −0.46 eV, counted from the valence-band top into the gap, and so inside the band. Only with the Fermi level there would interstitial Si (4+) cost nothing. This is with chemical potentials, counted from the elements at 0 K, of −1.37 eV for Ba, −1.72 eV for Rh and 0.00 eV for Si, in equilibrium with elemental Si, solid BaSi₂ from the Materials Project and solid Rh₃Si₄ from the Materials Project.", "In that growth, with the Fermi level at the valence-band top, the formation energies, in the order in which the donors would pin it, are 1.85 eV for interstitial Si (4+), 1.50 eV for Si on Rh (3+), 0.68 eV for Rh on Si (+), 4.59 eV for Ba on Si (6+), 3.79 eV for Ba on Si (4+), 1.99 eV for interstitial Si (2+), 3.37 eV for interstitial Rh (3+), 4.46 eV for Ba on Rh (3+), 4.64 eV for interstitial Ba (3+, spin 1/2), 1.73 eV for Si on Rh (+), 3.83 eV for Ba on Si (2+), 4.55 eV for interstitial Ba (2+), 2.87 eV for interstitial Rh (+), 3.13 eV for the Rh vacancy (+), 4.01 eV for Rh on Ba (+) and 4.44 eV for Ba on Rh (+). Where a defect costs more at a greater charge, by these energies it never takes that charge with the Fermi level in the gap. Interstitial Si (4+) has 5 Si at 2.28 to 2.43 Å and 2 Rh at 2.32 Å.", "n-type limit: −0.70 eV, counted from the conduction-band bottom into the gap, and so inside the band. Only with the Fermi level there would the Si vacancy (4−) cost nothing. This is in the same growth.", "In that growth, with the Fermi level at the conduction-band bottom, the formation energies, in the order in which the acceptors would pin it, are 2.78 eV for the Si vacancy (4−), 2.13 eV for Rh on Si (3−), 1.83 eV for the Ba vacancy (2−), 1.83 eV for Rh on Si (2−, spin 1/2), 0.95 eV for Rh on Si (−), 2.19 eV for the Si vacancy (2−), 1.10 eV for interstitial Rh (−), 3.84 eV for Rh on Ba (3−), 3.54 eV for Rh on Ba (2−, spin 1/2), 2.97 eV for the Rh vacancy (−), 3.38 eV for Rh on Ba (−) and 5.25 eV for Ba on Rh (−). Where a defect costs more at a greater charge, by these energies it never takes that charge with the Fermi level in the gap. Around the Si vacancy (4−), its 5 nearest Si (at first 2.35 to 2.85 Å away) move about 0.15 Å inwards, and its 3 nearest Rh (at first 2.45 to 2.70 Å away) move about 0.1 Å outwards.", "The Rh vacancy (3+), the Rh vacancy (2+), the Si vacancy (2+), the Si vacancy (+), interstitial Rh (2+), Ba on Si (+), Rh on Ba (3+), Rh on Ba (2+), Rh on Si (3+), Rh on Si (2+), Si on Ba (2+) and Si on Ba (+) are left out, since each doesn't hold that charge here, and takes electrons from the valence band or from distant atoms. The Rh vacancy (3−), the Rh vacancy (2−), interstitial Rh (3−), interstitial Rh (2−), interstitial Si (2−), interstitial Si (−), Ba on Rh (3−), Ba on Rh (2−), Ba on Si (2−), Ba on Si (−), Si on Ba (2−), Si on Ba (−) and Si on Rh (−) are left out, since each doesn't hold that charge here, and gives electrons to the conduction band or to distant atoms. Whether a defect holds a charge was tested only in PBEsol or r²SCAN, so a state that is left out might be held with the Fermi level between r²SCAN's band edge and HSE06's. The p-type limit lies beyond r²SCAN's own band edge, so such a state could pin the Fermi level sooner. A hole or an electron in a wide orbital that is made of a band's own states is taken to move with that band's edge from r²SCAN to HSE06. The formation energies above include that change, which is 0.40 eV for the Rh vacancy (+), 0.20 eV for interstitial Ba (3+, spin 1/2), 0.40 eV for interstitial Rh (3+), 0.40 eV for Ba on Si (2+) and 0.40 eV for Rh on Ba (+)."]}, "run_times": {"this_property": ["Our DFT code, r²SCAN single point (24 atoms, 24 k-points): 6 s on 4 vCPUs (AMD EPYC 9R45).", "Our DFT code, HSE06 single point with band energies, 3 runs (24 atoms, 36 k-points): from 2.4 min (bands at 5 k-points) to 3.9 min (bands at 10 k-points) on 32 vCPUs, summing to 8.8 min.", "Our DFT code, r²SCAN single point with band energies (24 atoms, 48 k-points, bands at 4 k-points): 24 s on 4 vCPUs (Intel Xeon Platinum 8375C).", "Our DFT code, r²SCAN DFPT permittivity and Born charges with their ground state (24 atoms, 36 k-points): 35 min on 4 vCPUs (Intel Xeon).", "Our DFT code, r²SCAN DFPT Γ-point phonons with their ground state (24 atoms, 36 k-points): 3.8 min on one H100 GPU.", "pydefect, finite-size charge corrections, 187 runs: 2 to 5 s each on 4 vCPUs, summing to 9.3 min.", "Its runs, timed or not, include those on the perfect crystal, and any on an element, but not those behind its hull of competing phases."]}}